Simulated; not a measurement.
{"formula": "Ca2Au15Bi2", "space_group": "R-3m", "property": "relaxed structure and formation energy", "method": {"name": "r²SCAN", "program": "dft", "known_error": "On alloys and other crystals with few anions or none in our tests, it missed measured formation enthalpies by 0.05 eV per atom and volumes by 1.5% on average. Its competing phases and elements may have used any of our builds. Put on one zero, their energies agreed within 0.13 meV per atom in nine of ten, but about one magnetic run in fifty ended in another state."}, "notes": ["A learned potential took the relaxation's first steps, and DFT finished it. No distortion of lower symmetry was looked for, except any that an order of spins or orbitals brings, so the crystal may be unstable against one.", "The values with spin–orbit coupling rest on a further run, with no atom moved. All the others leave it out.", "The hull is built from a list of measured and predicted phases of these elements, in the same method. Most of those were relaxed by a learned potential and then loosely by DFT, which in a few left the potential's cell as it was.", "In our tests the cohesive energies of 22 transition metals missed by 0.4 eV per atom on average, and a compound carries its elements' errors in proportion.", "Without spin–orbit coupling, which lowers free atoms of Tl, Pb, Bi and Po, the cohesive energy is too high.", "The states at the Fermi level are averaged over about 0.1 eV.", "A label such as Au1 counts that element's sites, in the structure's order.", "The formation energy is relative to fcc Ca, fcc Au and rhombohedral Bi.", "Our list of phases has no other structure of this formula, so none was compared."], "structure": {"cell": {"a": 9.915, "c": 13.861}, "sites": [["Ca", "6c", 0, 0, 0.3616], ["Au", "9d", 0.5, 0, 0.5], ["Au", "18f", 0.3444, 0, 0], ["Au", "18h", 0.1597, 0.8403, 0.5045], ["Bi", "6c", 0, 0, 0.1091]], "relaxed_in": "r²SCAN", "before_relaxation": {"source": "a calculated one from the Alexandria database", "space_group": "R-3m", "cell": {"a": 9.96, "c": 14.127}, "sites": [["Ca", "6c", 0, 0, 0.3615], ["Au", "9d", 0.5, 0, 0.5], ["Au", "18f", 0.342, 0, 0], ["Au", "18h", 0.1604, 0.8396, 0.503], ["Bi", "6c", 0, 0, 0.1072]]}}, "values": {"formation_energy_eV_per_atom": -0.251, "energy_above_hull_meV_per_atom": 38, "cohesive_energy_eV_per_atom": 3.41, "band_gap_eV": 0.0, "states_at_fermi_level_per_eV_per_atom": 0.32, "unenhanced_sommerfeld_coefficient_mJ_per_K2_per_mol_of_atoms": 0.76, "density_g_per_cm3": 14.58, "volume_Å3_per_atom": 20.7, "magnetic_order": "none", "formation_energy_with_spin_orbit_eV_per_atom": -0.245, "band_gap_with_spin_orbit_eV": 0.0, "states_at_fermi_level_with_spin_orbit_per_eV_per_atom": 0.31, "dimensions_of_bonding": 3, "is_polar": false, "nearest_neighbours_Å": {"Au–Au": 2.75, "Au–Bi": 2.97, "Ca–Au": 3.27}, "neighbours": {"Ca": "12 Au (6 at 3.27, 3 at 3.31 and 3 at 3.38 Å), 1 Bi at 3.50 Å and 1 Ca at 3.84 Å", "Au1": "8 Au (4 at 2.87 and 4 at 2.92 Å) and 2 Bi at 2.97 Å", "Au2": "9 Au at 2.82 to 3.41 Å and 2 Ca at 3.27 Å", "Au3": "8 Au at 2.75 to 2.92 Å, 1 Bi at 3.07 Å and 2 Ca at 3.31 and 3.38 Å", "Bi": "6 Au (3 at 2.97 and 3 at 3.07 Å), 1 Bi at 3.02 Å and 1 Ca at 3.50 Å"}, "lowest_mixture_of_other_formulas": [{"formula": "CaAu6", "space_group": "C2/c", "share_of_atoms": 0.737, "formation_energy_eV_per_atom": -0.388, "structure_is_from": "OQMD"}, {"formula": "AuBi", "space_group": "P6_3/mmc", "share_of_atoms": 0.21, "formation_energy_eV_per_atom": -0.012, "structure_is_from": "Alexandria"}, {"formula": "Au", "share_of_atoms": 0.053}], "energy_above_that_mixture_meV_per_atom": 38}, "notes_on_the_results": {"notes": ["The relaxed crystal is itself among the listed phases, one from Alexandria.", "No lower state came from starting with parallel spins."]}, "run_times": {"relaxation_and_ground_state": ["The learned potential PET-MAD, first guess at the structure, which DFT may not use (19 atoms): 9 s on 4 vCPUs (AMD EPYC).", "r²SCAN single point, 2 runs (19 atoms): 35 s (3×3×3 k-mesh, spin-polarised) and 46 s (108 k-points, light settings) on 4 vCPUs (Intel Xeon).", "r²SCAN single point, 3 runs (19 atoms): from 16 s (108 k-points, spin-polarised, light settings) to 28 s (256 k-points) on 16 vCPUs, summing to 60 s.", "r²SCAN relaxation, 2 runs (19 atoms): 13 s (108 k-points, 6 steps) and 30 s (256 k-points, 5 steps) on 16 vCPUs (Intel Xeon).", "r²SCAN single point with band energies (19 atoms, 112 k-points, bands at 101 k-points): 42 s on 16 vCPUs (Intel Xeon).", "r²SCAN single point with density of states (19 atoms, 54 k-points, 432-point k-mesh for the density of states): 25 s on 16 vCPUs (Intel Xeon).", "r²SCAN+SOC single point with density of states (19 atoms, 54 k-points, 432-point k-mesh for the density of states): 1.9 min on 16 vCPUs (Intel Xeon).", "Together these used 82 vCPU-minutes."]}}